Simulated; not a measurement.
{"material": "Im-3m W(100) on P-3m1 PtSe₂(0001)", "family": "joints between two conductors", "design": {"substrate": "PtSe2", "film": "W", "fit": 1}, "method": "One abrupt interface between two stoichiometric slabs in vacuum, at 0 K, with the film strained to the substrate. Indices are on the axes of each space group's standard setting. Each crystal was relaxed beforehand in r²SCAN+rVV10 in VASP. The learned potential PET-MAD ranked its faces and endings, and with D3 chose the arrangement, and but for magnetic metals and some other magnets set the film's thinning and inner displacements and each slab's far face, which DFT holds as they are. r²SCAN+rVV10 in our DFT code (PAW, 480 eV, dipole correction) relaxed up to 6 Å on each side of the interface, and the same atoms of each slab alone, for up to three pairs of endings. The values are those of the pair with the highest work of separation less the cost of its two cuts, which is the potential's less what the bare slabs gain in DFT.", "check_against_measurements": {"summary": "The works were compared with published values for 30 pairs. The 6 pairs of solid elements, whose values rest on estimated surface energies, were 0.27 J/m² off (root mean square), but the 24 of a metal on a carbide, nitride or boride, mostly measured as liquid drops and then raised by 28% (the median by which the solid metals' calculated surface energies exceed their liquids' measured surface tensions), were 1.3 J/m² too high on average, and their differences hardly beat predicting none (1.15 against 1.26 J/m²). The work functions of 41 faces, nearly all of elements, were 0.31 eV off, and 0.11 eV too low on average. Works between other compounds, and the distance, are unchecked. About a fifth of the library was added after this comparison: most of its magnets, ordered alloys and semimetals, every crystal of over 24 atoms, and those with Pr, Nd or a noble gas.", "properties": {"work of separation": {"bar": "missed, with an error in a change of 1.18 J/m², against a bar of 0.45 and 1.44 for predicting no change", "least_change_taken_as_resolved": "1.45 J/m²"}, "contact potential": {"bar": "missed, with an error in a change of 0.41 eV, against a bar of 0.30 and 0.82 for predicting no change", "least_change_taken_as_resolved": "0.45 eV"}}}, "warnings": ["Nothing tests how far the two crystals would react in time, or whether this interface could be grown. Other faces, endings or oxygen contents can give very different values."], "caution": "Some of these results are doubtful; see the notes after them.", "substrate": {"formula": "PtSe2", "space_group": "P-3m1", "lattice_lengths_A": [3.73, 3.73, 5.346], "face": "(0001)", "cells_in_the_ending": 1, "outer_planes_before_relaxing": "Se, Pt at 1.3 Å, Se at 2.6 Å", "on_the_relaxed_bare_face": "each element's outermost atom lies at a depth of 0.0 Å for Se and 1.3 Å for Pt", "bare_work_function_eV": 4.95}, "film": {"formula": "W", "space_group": "Im-3m", "lattice_lengths_A": [3.159, 3.159, 3.159], "face": "(100)", "cells_in_the_ending": 1, "outer_planes_before_relaxing": "W, W at 1.6 Å", "note": "The lattice lengths are the unstrained crystal's, and the bare levels the strained film's.", "bare_work_function_eV": 4.42}, "fit": "6 cells of W(100) on 5 of PtSe₂(0001), with [010] along [1-100], in 60.3 Å² and 93 atoms; the film is strained by +2.3% and −1.6% in the plane and −0.1% along its normal", "values": {"work_of_separation_J_per_m2": 2.69, "shortest_distance_across_A": 2.55, "contact_potential_eV": -0.53}, "standard_errors": {"contact_potential_eV": 0.17}, "definitions": {"work_of_separation_J_per_m2": "The energy to part the interface into two relaxed slabs, with the film still strained.", "shortest_distance_across_A": "The shortest distance between an atom of the substrate and one of the film.", "contact_potential_eV": "The film's work function less the substrate's, on the bare faces that join.", "standard_errors": "Rough allowances for tied endings, a field in a slab, charge in r²SCAN's bands or a semimetal's gap on the k-mesh. They aren't statistical, and leave out the method's own error."}, "search": ["the learned potential PET-MAD, with D3's dispersion, relaxed 32 placings, and has a work of separation of 2.66 J/m² for this one", "PtSe₂ ends, before relaxing and in one cell of its face, in Se, Pt at 1.3 Å, Se at 2.6 Å"], "other_endings": [], "bonding": "shortest distance across 2.55 Å (W–Se, the film's atom first); contacts within 1.17 times their covalent radii and 0.7 Å of both atoms' shortest: W–Se 26.6 per nm² at 2.55–3.08 Å", "structure": {"cell_A": [[0.0, 6.461, 0.0], [-9.326, -3.231, 0.0], [0.0, 0.0, 40.32]], "symbols": "Se Pt Se Se Pt Se Se Pt Se Se Pt Se Se Pt Se Se Pt Se Se Pt Se Se Pt Se Se Pt Se Se Pt Se Se Pt Se Se Pt Se Se Pt Se Se Pt Se Se Pt Se W W W W W W W W W W W W W W W W W W W W W W W W W W W W W W W W W W W W W W W W W W W W W W W W", "substrate_atoms": 45, "positions_from_the_learned_potential_A": [[-5.59, 1.08, 7.23], [-7.46, -0.0, 8.54], [-7.46, 2.15, 9.83], [-5.6, 1.08, 12.53], [-7.46, 0.0, 13.83], [-7.46, 2.15, 15.13], [-5.59, 0.94, 17.45], [-7.44, -0.15, 18.72], [-7.63, 2.46, 20.47], [-1.86, 1.08, 7.23], [-3.72, -0.0, 8.54], [-3.73, 2.15, 9.83], [-1.87, 1.08, 12.53], [-3.73, 0.0, 13.83], [-3.73, 2.15, 15.13], [-1.87, 0.96, 17.49], [-3.73, -0.14, 18.64], [-3.74, 2.41, 20.8], [-3.72, 4.31, 7.23], [-5.59, 3.23, 8.54], [-5.59, -1.08, 9.83], [-3.73, 4.31, 12.53], [-5.6, 3.23, 13.83], [-5.6, -1.08, 15.13], [-3.74, 3.97, 17.78], [-5.6, 2.96, 19.05], [-5.53, -0.71, 20.26], [-7.46, -2.15, 7.23], [-9.32, 3.23, 8.54], [-9.32, -1.08, 9.83], [-7.46, -2.15, 12.53], [0.0, 0.0, 13.83], [-9.33, -1.08, 15.13], [-7.41, -2.4, 17.63], [-0.02, 6.33, 18.76], [-9.15, -0.76, 20.43], [-9.32, 1.08, 7.23], [-1.86, 3.23, 8.54], [-1.86, 5.38, 9.83], [0.0, 4.31, 12.53], [-1.87, 3.23, 13.83], [-1.87, 5.38, 15.13], [-0.04, 4.1, 17.62], [-1.86, 3.0, 19.05], [-1.95, 5.75, 20.27], [-0.65, 5.65, 33.09], [-8.43, -2.43, 31.7], [-0.66, 5.65, 30.05], [-8.43, -2.43, 28.51], [-0.66, 5.65, 26.91], [-8.43, -2.43, 25.38], [-0.63, 5.65, 23.76], [-8.42, 0.81, 22.3], [-0.65, 2.42, 33.09], [-8.43, 0.8, 31.7], [-0.66, 2.42, 30.05], [-8.43, 0.8, 28.51], [-0.66, 2.42, 26.92], [-8.43, 0.8, 25.38], [-0.7, 2.43, 23.77], [-8.44, -2.42, 22.29], [-3.76, -0.81, 33.09], [-2.21, 0.8, 31.7], [-3.77, -0.81, 30.05], [-2.21, 0.8, 28.51], [-3.77, -0.81, 26.9], [-2.22, 0.8, 25.37], [-3.77, -0.83, 23.68], [-2.18, 4.01, 22.17], [-3.76, 2.42, 33.09], [-2.21, 4.03, 31.7], [-3.77, 2.42, 30.05], [-2.21, 4.03, 28.51], [-3.77, 2.42, 26.91], [-2.22, 4.03, 25.35], [-3.77, 2.43, 23.77], [-2.2, 0.8, 22.29], [-6.87, -0.81, 33.09], [-5.32, 0.8, 31.7], [-6.88, -0.81, 30.05], [-5.32, 0.8, 28.51], [-6.87, -0.81, 26.91], [-5.32, 0.8, 25.37], [-6.9, -0.82, 23.75], [-5.35, 4.0, 22.15], [-6.87, 2.42, 33.09], [-5.32, 4.03, 31.7], [-6.88, 2.42, 30.05], [-5.32, 4.03, 28.51], [-6.88, 2.42, 26.91], [-5.32, 4.03, 25.35], [-6.84, 2.43, 23.77], [-5.33, 0.8, 22.28]], "relaxed_positions_A": [[-5.59, 1.08, 7.23], [-7.46, -0.0, 8.54], [-7.46, 2.15, 9.83], [-5.6, 1.08, 12.53], [-7.46, 0.0, 13.83], [-7.46, 2.15, 15.13], [-5.68, 0.79, 17.68], [-7.53, -0.17, 19.05], [-7.33, 2.65, 21.13], [-1.86, 1.08, 7.23], [-3.72, -0.0, 8.54], [-3.73, 2.15, 9.83], [-1.87, 1.08, 12.53], [-3.73, 0.0, 13.83], [-3.73, 2.15, 15.13], [-1.55, 0.76, 17.83], [-3.64, 0.17, 19.05], [-3.76, 2.68, 21.31], [-3.72, 4.31, 7.23], [-5.59, 3.23, 8.54], [-5.59, -1.08, 9.83], [-3.73, 4.31, 12.53], [-5.6, 3.23, 13.83], [-5.6, -1.08, 15.13], [-3.65, 4.67, 17.68], [-5.14, 3.0, 18.3], [-5.55, -0.5, 20.59], [-7.46, -2.15, 7.23], [-9.32, 3.23, 8.54], [-9.32, -1.08, 9.83], [-7.46, -2.15, 12.53], [0.0, 0.0, 13.83], [-9.33, -1.08, 15.13], [-7.29, -2.44, 17.92], [0.28, 6.12, 19.16], [-9.22, -0.55, 20.85], [-9.32, 1.08, 7.23], [-1.86, 3.23, 8.54], [-1.86, 5.38, 9.83], [0.0, 4.31, 12.53], [-1.87, 3.23, 13.83], [-1.87, 5.38, 15.13], [-0.05, 4.03, 17.8], [-2.19, 2.97, 18.32], [-1.87, 5.92, 20.67], [-0.78, 5.89, 33.48], [-8.55, -2.19, 32.09], [-0.78, 5.89, 30.44], [-8.55, -2.19, 28.9], [-0.78, 5.89, 27.32], [-8.55, -2.19, 25.78], [-0.76, 5.89, 24.21], [-8.55, 1.03, 22.73], [-0.78, 2.66, 33.48], [-8.55, 1.04, 32.09], [-0.78, 2.66, 30.44], [-8.55, 1.04, 28.9], [-0.79, 2.66, 27.32], [-8.55, 1.04, 25.78], [-0.82, 2.66, 24.2], [-8.57, -2.19, 22.69], [-3.88, -0.57, 33.48], [-2.33, 1.04, 32.09], [-3.89, -0.57, 30.44], [-2.34, 1.04, 28.9], [-3.89, -0.57, 27.3], [-2.34, 1.04, 25.77], [-3.89, -0.56, 24.12], [-2.3, 4.34, 22.66], [-3.88, 2.66, 33.48], [-2.33, 4.27, 32.09], [-3.89, 2.66, 30.44], [-2.34, 4.27, 28.9], [-3.89, 2.66, 27.3], [-2.34, 4.28, 25.76], [-3.9, 2.67, 24.13], [-2.28, 1.0, 22.69], [-6.99, -0.57, 33.48], [-5.44, 1.04, 32.09], [-7.0, -0.57, 30.44], [-5.45, 1.04, 28.9], [-6.99, -0.57, 27.31], [-5.44, 1.04, 25.75], [-7.01, -0.57, 24.16], [-5.49, 4.27, 22.58], [-6.99, 2.66, 33.48], [-5.44, 4.27, 32.09], [-7.0, 2.66, 30.44], [-5.45, 4.27, 28.9], [-6.99, 2.66, 27.31], [-5.44, 4.28, 25.74], [-6.98, 2.67, 24.19], [-5.5, 1.09, 22.63]], "largest_force_eV_per_A": 0.047}, "notes_on_the_results": {"warnings": ["PtSe₂ has few states at its Fermi level, which its faces, strain or doping can therefore move, and it's calculated without spin–orbit coupling. On this k-mesh its slab shows a gap of 0.34 eV, within which that level is unsure, and the standard errors allow half of it.", "The crystals have begun to react or mix, and the values include that. These atoms have lost at least half of their shortest bonds to their own crystal, and are bonded to the other: 3 Se of PtSe₂ (from Pt to W).", "The calculated cell of PtSe₂ differs in shape from its measured one by over 5%, so the fit and the strains may not be the real crystal's."]}, "run_times": ["structure search with the learned potential PET-MAD and D3 (93 atoms): 144 s on 16 vCPUs (AMD EPYC).", "r²SCAN+rVV10 relaxation of a slab in our DFT code, 3 runs (45 to 93 atoms): 32 to 603 s each on 16 vCPUs (AMD EPYC).", "r²SCAN+rVV10 single point of a slab in our DFT code (93 atoms): 279 s on 60 vCPUs (Intel Xeon).", "r²SCAN+rVV10 single point of a slab in our DFT code, 2 runs (45 to 48 atoms): 102 to 128 s each on 16 vCPUs (AMD EPYC)."]}